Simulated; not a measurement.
{"formula": "LiCdPO4", "space_group": "Pnma", "property": "orbital make-up of the electronic states", "method": {"name": "r²SCAN, with Löwdin's projections of the states", "program": "our DFT code", "known_error": "In our tests on 61 crystals, our DFT code and VASP agreed within 0.05 eV on a centre and 1 point on a share nine times in ten, but another choice of orbitals often changes a share by 10 to 60% of itself, and typically moves a centre by 0.1 eV, or by 0.3 for an early metal's d and 0.7 for a metal's p."}, "notes": ["Our DFT code projects the states on free atoms' orbitals, made orthogonal by Löwdin's method, and our own script averages over energy, so counts and shares are approximate.", "A shell's centre is the mean energy of the middle 80% of its filled states, over all its element's atoms, and its marks are the means around their 10% and 90% points. Its count includes its share of the bonds, so a formally empty shell has one too.", "What a shell has below the lowest energy that is counted, as in the 2s bands of N, O and F, is left out, so its count can be short.", "In our tests against measurement (in arXiv:1505.05245 and arXiv:2007.11150), r²SCAN put the d states of Zn and Cd 1.6 to 3.2 eV too high.", "Energies are from the valence-band top, and states are counted down to −12 eV, or −17 for Cd 4d. A shell may have gaps between its marks, so its centre is a mean and needn't be a level. Weight in a distant band can pull a mark far out, and the centre too.", "The shares of the highest filled and the lowest empty state are means over any states that are degenerate with them. Those within 0.3 eV can differ, since a flatter band nearby can outweigh that state.", "The remaining notes are on the crystal's structure and ground state.", "The gap in r²SCAN is typically 20 to 30% too narrow, by our tests."], "caution": "Some of these results are doubtful; see the notes after them.", "structure": {"cell": {"a": 10.726, "b": 6.302, "c": 4.784}, "sites": [["Li", "4a", 0, 0, 0], ["Cd", "4c", 0.2174, 0.25, 0.4538], ["P", "4c", 0.413, 0.25, 0.8957], ["O", "4c", 0.0459, 0.25, 0.7285], ["O", "4c", 0.4099, 0.25, 0.2142], ["O", "8d", 0.1542, 0.5543, 0.2646]], "relaxed_in": "r²SCAN", "starting_structure": "a calculated one from the Materials Project"}, "values": {"filled_shells": {"Cd 4d": {"electrons_per_atom": 9.9, "centre_eV": -5.9, "lower_mark_eV": -6.7, "upper_mark_eV": -3.8}, "P 3p": {"electrons_per_atom": 1.1, "centre_eV": -4.82, "lower_mark_eV": -6.6, "upper_mark_eV": -2.7}, "O 2p": {"electrons_per_atom": 5.1, "centre_eV": -2.66, "lower_mark_eV": -6.2, "upper_mark_eV": -0.4}}, "shares_within_0.3_eV_of_the_valence_band_top_percent": {"O 2p": 91, "Cd 4d": 8, "the rest": 1}, "shares_within_0.3_eV_of_the_conduction_band_bottom_percent": {"O 2p": 6, "the rest": 94}, "shares_of_the_highest_filled_state_percent": {"O 2p": 91, "Cd 4d": 8, "the rest": 1}, "shares_of_the_lowest_empty_state_percent": {"O 2p": 3, "the rest": 97}}, "ground_state": {"method": "r²SCAN", "program": "our DFT code", "energy_above_hull_meV_per_atom": 0, "magnetic_order": "none"}, "notes_on_the_results": {"notes": ["The rest of the states lies in shells that aren't named, such as most elements' outer s, or in no orbital, as between the atoms. At the conduction-band bottom it is so large that the named shells are a poor description. Most metals' empty p shells aren't projected on, so their neighbours' counts and shares take in part of that weight."]}, "run_times": {"this_property": ["Our DFT code, r²SCAN single point with density of states (28 atoms, 72 k-points, 648-point k-mesh for the density of states): 38 s on 16 vCPUs (AMD EPYC)."]}}